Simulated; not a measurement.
{"reaction": "Zr(OMe)3(OtBu) → Zr(OMe)3 + OtBu", "what": "Loss of OtBu from (tert-butoxo)trimethoxozirconium as a radical, in the gas", "ligands": {"OMe": "methoxo", "OtBu": "tert-butoxo"}, "about": "Each species is calculated as one uncharged molecule in vacuum, in its lowest form found, whatever its form in a real solid, liquid or vapour. Molecules are chosen to fill series, and some have never been made.", "series": ["Loss of OtBu from M(OMe)3(OtBu) as a radical, in the gas", "Loss of X from Zr(OMe)3X as a radical, in the gas", "Loss of OtBu from Zr(OtBu)Z3 as a radical, in the gas"], "method": {"program": "The DFT code, in Gaussian basis sets, with all electrons and scalar relativity (X2C).", "structures": "Shapes, conformers and spins were searched with the learned potential OrbMol-v2. The lowest few of each spin were then relaxed in PBE0-D3(BJ), which also gave the harmonic vibrations. That used x2c-TZVPPall on C and H, and the energies' basis on other atoms.", "energies": "Single points on those structures, each with a search for lower electronic states, in x2c-TZVPPall (quadruple zeta from K on) with added diffuse functions, and with no counterpoise correction. Open shells are unrestricted, and so is a singlet where that lowers it. Each species has the spin that is lowest in ωB97M-V, which is the main method. ωB97M(2) is a double hybrid. Its second-order term can fail badly for a partly filled d shell, above all in the first row.", "CCSD(T)": "On restricted Hartree–Fock orbitals, in x2c-TZVPPall, plus MP2's change on going to x2c-QZVPPall with added diffuse functions. Hf to Hg instead have cc-pwCVTZ-PP and cc-pwCVQZ-PP, with core potentials. The valence is correlated, with any shells just under it, and the rest is frozen. It isn't extrapolated to a complete basis.", "thermal_terms": "An ideal gas at 1 bar, of rigid rotors with PBE0-D3(BJ)'s unscaled harmonic vibrations. The entropy of modes under about 100 cm⁻¹ is damped by Grimme's formula. Only one conformer counts, so entropies and free energies of floppy molecules are rough. All the methods share these terms, and the spin–orbit shift.", "charges_and_bond_orders": "Intrinsic charges and spin populations come from the DFT code's own form of intrinsic atomic orbitals, and bond orders are Wiberg–Mayer indices in similar orbitals.", "spin_orbit_coupling": "Its shift is that of self-consistent two-component PBE0, in a triple-zeta basis with spin–orbit core potentials on heavy atoms. A light degenerate radical has its first-order lowering instead, and a free F, Cl or Br atom has its hydride's shift plus that lowering (an atom's from the DFT code's built-in PBE atom)."}, "check_against_measurements": "This reaction counts as unchecked, as the check had too few cases like it. On 30 measured transition metals' bond enthalpies (nearly all to F, Cl or methyl, and none of them to Zr or Hf), ωB97M-V is off by a mean of 18 kJ/mol (4.8%), and passes the marks that were set beforehand.", "check_of_the_search": "Of 139 random reactions that were searched again, with 2.5 times the effort and other random starts, 0 of 263 species and 2 of 32 saddles came out over 4 kJ/mol lower. The largest fall in a barrier was 41 kJ/mol (13%). The reaction enthalpies moved by a mean of 0.1 kJ/mol (0.04%). That leaves out 1 whose repeat hadn't ended.", "products_less_reactants": {"enthalpy_at_298_K_kJ_per_mol": {"ωB97M-V": 477.9, "PBE0-D3(BJ)": 460.2, "r²SCAN-D4": 454.7, "ωB97M(2)": 480.8, "CCSD(T)": 486.3}, "agreement": "The 5 values agree on its sign. They span 32 kJ/mol, or 7% of ωB97M-V's.", "its_parts_kJ_per_mol": {"ωB97M-V electronic energy": 487.0, "spin–orbit shift": -0.8, "PBE0-D3(BJ) zero-point energy": -8.0, "heating to 298 K": -0.2}, "PBE0-D3(BJ)_entropy_at_298_K_J_per_mol_K": 181, "ωB97M-V_Gibbs_energy_at_1_bar_kJ_per_mol": {"298 K": 424, "500 K": 383, "700 K": 342}, "D3(BJ)_dispersion's_part_of_PBE0's_value_kJ_per_mol": 13.9}, "the_broken_bond_in_PBE0-D3(BJ)": {"ligand": "OtBu", "distances_Å": {"Zr–O": 1.923}, "bond_order": 0.96, "relaxed_force_constant_N_per_m": 374, "ligand's_intrinsic_charge_e": -0.39, "ligand's_Bader_charge_e": -0.66, "electronic_energy_to_part_the_unrelaxed_fragments_kJ_per_mol": 504, "their_relaxation_afterwards_kJ_per_mol": {"the rest": -30, "the ligand": -5}}, "ceilings_on_the_rate": {"method": "A rough ceiling, as no path was searched: the equilibrium constant, times the rate at which the two products would rejoin if every collision of hard spheres 5 Å across did so, and at most kT/h. A barrier to rejoining, a change of spin or the need to line up makes the real rate lower, perhaps by powers of ten. It's the forward rate alone, in the high-pressure limit, so a small molecule at a reactor's pressure can be far slower, and a surface far faster. The rates aren't checked against measurements, and an error of 10 kJ/mol changes one 8-fold at 300 °C. The methods share their entropies, whose error can be tenfold too, and isn't in the spread.", "200 °C": {"log10_of_the_rate_per_s": {"ωB97M-V": -33.2, "PBE0-D3(BJ)": -31.2, "r²SCAN-D4": -30.6, "ωB97M(2)": -33.5, "CCSD(T)": -34.1}, "spread_across_methods_in_powers_of_ten": 3.5, "in_ωB97M-V": {"set_by": "the products' parting", "ΔH_kJ_per_mol": 476, "log10_of_the_prefactor_of_exp(−ΔH/RT)_per_s": 19.4}}, "300 °C": {"log10_of_the_rate_per_s": {"ωB97M-V": -23.9, "PBE0-D3(BJ)": -22.2, "r²SCAN-D4": -21.7, "ωB97M(2)": -24.1, "CCSD(T)": -24.6}, "spread_across_methods_in_powers_of_ten": 2.9, "in_ωB97M-V": {"set_by": "the products' parting", "ΔH_kJ_per_mol": 475, "log10_of_the_prefactor_of_exp(−ΔH/RT)_per_s": 19.4}}, "400 °C": {"log10_of_the_rate_per_s": {"ωB97M-V": -17.3, "PBE0-D3(BJ)": -15.9, "r²SCAN-D4": -15.5, "ωB97M(2)": -17.5, "CCSD(T)": -18.0}, "spread_across_methods_in_powers_of_ten": 2.5, "in_ωB97M-V": {"set_by": "the products' parting", "ΔH_kJ_per_mol": 474, "log10_of_the_prefactor_of_exp(−ΔH/RT)_per_s": 19.5}}}, "species": [{"species": "Zr(OMe)3(OtBu)", "name": "(tert-butoxo)trimethoxozirconium", "formula": "C7H18O4Zr", "spin": "singlet", "starts_relaxed": {"by the learned potential": 40, "by DFT, until clearly higher": 2}, "in_PBE0-D3(BJ)": {"bonds_to_the_centre": [{"ligand": "OMe", "count": 3, "distances_Å": {"Zr–O": 1.926}, "bond_order": 0.95, "relaxed_force_constant_N_per_m": 376, "ligand's_intrinsic_charge_e": -0.4}, {"ligand": "OtBu", "count": 1, "distances_Å": {"Zr–O": 1.923}, "bond_order": 0.96, "relaxed_force_constant_N_per_m": 374, "ligand's_intrinsic_charge_e": -0.39}], "angles_degrees": {"O–Zr–O": [109, 110]}, "centre's_charge_e": {"intrinsic": 1.6, "Bader": 2.65}, "dipole_moment_D": 0.26, "highest_filled_level_eV": -7.48, "orbital_gap_eV": 7.17, "zero_point_energy_kJ_per_mol": 653.9, "entropy_at_298_K_J_per_mol_K": 612, "strongest_harmonic_infrared_bands_[cm⁻¹,km/mol]": [[521, 285], [1075, 419], [1214, 1402], [1223, 459], [3000, 388]], "atoms_Å": "Zr 0.000 0.000 0.000; C -1.121 -0.259 3.104; O -0.651 -0.174 1.804; H -2.032 -0.865 3.150; H -0.373 -0.719 3.759; H -1.354 0.736 3.501; C -1.891 -1.768 -2.064; O -1.092 -1.048 -1.192; H -2.265 -1.126 -2.870; H -1.328 -2.590 -2.519; H -2.754 -2.195 -1.542; C 3.152 -0.998 -0.175; O 1.826 -0.607 -0.091; H 3.792 -0.151 -0.447; H 3.282 -1.778 -0.933; H 3.504 -1.394 0.784; C -0.726 3.269 -2.313; C -0.176 3.198 -0.895; C 1.217 3.808 -0.830; C -1.114 3.902 0.077; O -0.085 1.848 -0.523; H -0.819 4.304 -2.647; H -1.710 2.799 -2.359; H -0.061 2.743 -3.001; H 1.614 3.733 0.184; H 1.198 4.861 -1.117; H 1.892 3.277 -1.504; H -0.731 3.818 1.096; H -2.104 3.445 0.042; H -1.212 4.961 -0.171"}}, {"species": "Zr(OMe)3", "name": "trimethoxozirconium", "formula": "C3H9O3Zr", "spin": "doublet", "⟨S²⟩_in_ωB97M-V": 0.751, "starts_relaxed": {"by the learned potential": 32, "by DFT, until clearly higher": 1}, "in_PBE0-D3(BJ)": {"bonds_to_the_centre": [{"ligand": "OMe", "count": 3, "distances_Å": {"Zr–O": 1.922}, "bond_order": 0.99, "relaxed_force_constant_N_per_m": 376, "ligand's_intrinsic_charge_e": -0.39}], "angles_degrees": {"O–Zr–O": [120]}, "centre's_charge_e": {"intrinsic": 1.18, "Bader": 2.04}, "centre's_intrinsic_spin_population": 1.05, "dipole_moment_D": 0.02, "highest_filled_level_eV": -4.37, "orbital_gap_eV": 3.2, "zero_point_energy_kJ_per_mol": 324.6, "entropy_at_298_K_J_per_mol_K": 470, "strongest_harmonic_infrared_bands_[cm⁻¹,km/mol]": [[526, 232], [1181, 38], [1207, 1422], [3007, 354], [3076, 207]], "atoms_Å": "Zr 0.000 0.000 0.000; C -3.122 -0.926 0.592; O -1.811 -0.550 0.332; H -3.511 -0.404 1.472; H -3.182 -2.003 0.779; H -3.768 -0.691 -0.260; C 1.461 -0.836 -2.849; O 0.862 -0.477 -1.650; H 1.580 0.039 -3.496; H 0.855 -1.576 -3.383; H 2.452 -1.267 -2.674; C 1.647 1.797 2.238; O 0.945 1.039 1.312; H 1.871 1.204 3.130; H 1.061 2.669 2.547; H 2.593 2.152 1.817"}}, {"species": "OtBu", "name": "tert-butoxyl radical", "formula": "C4H9O", "smiles": "CC(C)(C)[O]", "spin": "doublet", "⟨S²⟩_in_ωB97M-V": 0.754}], "run_times": ["search over shapes, conformers and spins, with the learned potential OrbMol-v2, 3 runs (14 to 30 atoms): 17 to 330 s each on 4 vCPUs (AMD EPYC, Intel Xeon).", "PBE0-D3(BJ) relaxations and vibrations, in the DFT code (30 atoms): 543 s on 16 vCPUs (AMD EPYC).", "single points in four functionals, with PBE0's charges and bond orders, in the DFT code (30 atoms): 182 s on 16 vCPUs (AMD EPYC).", "PBE0-D3(BJ) relaxations and vibrations, in the DFT code (16 atoms): 295 s on 8 vCPUs (AMD EPYC).", "single points in four functionals, with PBE0's charges and bond orders, in the DFT code (16 atoms): 196 s on 8 vCPUs (AMD EPYC).", "PBE0-D3(BJ) relaxations and vibrations, in the DFT code (14 atoms): 50 s on 4 vCPUs (AMD EPYC).", "single points in four functionals, with PBE0's charges and bond orders, in the DFT code (14 atoms): 85 s on 4 vCPUs (AMD EPYC).", "PBE0 single points without and with spin–orbit coupling, in the DFT code (30 atoms): 51 s on 8 vCPUs (AMD EPYC).", "CCSD(T) in a triple-zeta basis, and MP2 in a quadruple-zeta one, in the DFT code (30 atoms): 41 s on one H200.", "PBE0 single points without and with spin–orbit coupling, in the DFT code, 2 runs (14 to 16 atoms): 50 to 193 s each on 4 vCPUs (AMD EPYC).", "CCSD(T) in a triple-zeta basis, and MP2 in a quadruple-zeta one, in the DFT code, in which at least one calculation stopped for want of memory (16 atoms): 143 s on 16 vCPUs (AMD EPYC).", "CCSD(T) in a triple-zeta basis, and MP2 in a quadruple-zeta one, in the DFT code (16 atoms): 980 s on 32 vCPUs (AMD EPYC).", "CCSD(T) in a triple-zeta basis, and MP2 in a quadruple-zeta one, in the DFT code (14 atoms): 158 s on 16 vCPUs (AMD EPYC).", "PBE0-D3(BJ) single points of the two unrelaxed fragments, in the DFT code (16 atoms): 25 s on 8 vCPUs (AMD EPYC)."]}